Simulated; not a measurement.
{"formula": "Ag2ZnAl", "space_group": "Cm", "property": "Bader charges", "method": {"name": "r²SCAN, with Bader's analysis of the density", "program": "our DFT code", "known_error": "In our tests on over 100 crystals, our DFT code's and VASP's mean charges of an element differed by 0.01 e in the median, and by about 0.3 e at most, in perchlorates, where our DFT code's match a calculation with all the electrons."}, "notes": ["A Bader charge is not an oxidation state: in a salt it's usually smaller, and in an alloy it also counts how the atoms share the space.", "Our own script averages the atoms' charges, and gives any maximum of the density on a bond between two like atoms of a non-metal or metalloid to those atoms.", "Electrons between the atoms, as in an electride, count as an atom's unless the density has a maximum there."], "caution": "The crystal's structure or ground state is in some doubt; see the notes after the results.", "structure": {"cell": {"a": 10.135, "b": 2.916, "c": 4.801, "beta": 116.23}, "sites": [["Ag", "2a", 0, 0, 0], ["Ag", "2a", 0.2438, 0, 0.5916], ["Zn", "2a", 0.4941, 0, 0.4958], ["Al", "2a", 0.7487, 0, 0.0953]], "relaxed_in": "r²SCAN", "starting_structure": "a calculated one from the Alexandria database"}, "values": {"mean_charges_e": {"Ag": -0.49, "Zn": 0.08, "Al": 0.91}, "mean_basin_volumes_Å3": {"Ag": 18.6, "Zn": 14.4, "Al": 12.0}}, "ground_state": {"method": "r²SCAN", "program": "our DFT code", "energy_above_hull_meV_per_atom": 11, "magnetic_order": "none"}, "notes_on_the_results": {"notes": ["The remaining notes are on the crystal's structure and ground state.", "The crystal's relaxation moved far from the starting structure."]}, "run_times": {"this_property": ["Our DFT code, r²SCAN single point with Bader charges (4 atoms, 3,456 k-points): 27 s on 16 vCPUs (Intel Xeon)."]}}